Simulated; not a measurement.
{"formula": "La2MgRh3Ga4", "space_group": "P-4m2", "property": "orbital make-up of the electronic states", "method": {"name": "r²SCAN, with Löwdin's projections of the states", "program": "our DFT code", "known_error": "In our tests on 61 crystals, our DFT code and VASP agreed within 0.05 eV on a centre and 1 point on a share nine times in ten, but another choice of orbitals often changes a share by 10 to 60% of itself, and typically moves a centre by 0.1 eV, or by 0.3 for an early metal's d and 0.7 for a metal's p."}, "notes": ["Our DFT code projects the states on free atoms' orbitals, made orthogonal by Löwdin's method, and our own script averages over energy, so counts and shares are approximate.", "A shell's centre is the mean energy of the middle 80% of its filled states, over all its element's atoms, and its marks are the means around their 10% and 90% points. Its count includes its share of the bonds, so a formally empty shell has one too.", "Energies are from the Fermi level, and states are counted down to −12 eV, or −17 for La 5d, Ga 4s and Ga 4p. A shell may have gaps between its marks, so its centre is a mean and needn't be a level. Weight in a distant band can pull a mark far out, and the centre too.", "Densities of states are of both spins, and are converged to about 5%, except beside narrow peaks and in dips. Those at the Fermi level are averaged over about 0.1 eV, so beside a steep edge they take in its tail.", "The rest of the states lies in shells that aren't named, such as most elements' outer s, or in no orbital, as between the atoms. Most metals' empty p shells aren't projected on, so their neighbours' counts and shares take in part of that weight.", "The d shell of La is wide enough to take in part of the neighbours' states, so its weight in the filled states and at the Fermi level can be too high.", "The f shell of La is empty in the free atom, so its count is mixed in from other states, and its weight in the filled states and at the Fermi level depends much on the projection."], "structure": {"cell": {"a": 4.177, "c": 11.219}, "sites": [["La", "2g", 0, 0.5, 0.2663], ["Mg", "1a", 0, 0, 0], ["Rh", "1b", 0.5, 0.5, 0], ["Rh", "2g", 0, 0.5, 0.6277], ["Ga", "1c", 0.5, 0.5, 0.5], ["Ga", "1d", 0, 0, 0.5], ["Ga", "2g", 0, 0.5, 0.8572]], "relaxed_in": "r²SCAN", "starting_structure": "a calculated one from the Alexandria database"}, "values": {"filled_shells": {"La 5d": {"electrons_per_atom": 2.1, "centre_eV": -2.45, "lower_mark_eV": -6.6, "upper_mark_eV": -0.3}, "La 4f": {"electrons_per_atom": 0.2, "centre_eV": -1.65, "lower_mark_eV": -4.3, "upper_mark_eV": -0.2}, "Rh 4d": {"electrons_per_atom": 8.4, "centre_eV": -2.37, "lower_mark_eV": -3.9, "upper_mark_eV": -1.1}, "Ga 4s": {"electrons_per_atom": 1.2, "centre_eV": -6.64, "lower_mark_eV": -8.3, "upper_mark_eV": -2.6}, "Ga 4p": {"electrons_per_atom": 2.1, "centre_eV": -2.63, "lower_mark_eV": -5.7, "upper_mark_eV": -0.4}}, "states_at_the_fermi_level_per_eV_per_atom": 0.72, "mean_states_per_eV_per_atom_in_ranges_from_the_fermi_level": {"−1.5 to 0 eV": 0.61, "−0.3 to 0 eV": 0.69, "0 to 0.3 eV": 0.75, "0 to 1.5 eV": 0.55}, "shares_at_the_fermi_level_percent": {"Ga 4p": 38, "Rh 4d": 26, "La 5d": 23, "Ga 4s": 3, "La 4f": 3, "the rest": 7}, "states_at_the_fermi_level_per_eV_per_atom_of_its_element": {"La 5d": 0.84, "La 4f": 0.11, "Rh 4d": 0.63, "Ga 4s": 0.055, "Ga 4p": 0.68}}, "ground_state": {"method": "r²SCAN", "program": "our DFT code", "energy_above_hull_meV_per_atom": 83, "magnetic_order": "none"}, "notes_on_the_results": {"notes": ["Within 1.5 eV of the Fermi level the density of states, per eV and atom and averaged over about 0.1 eV, is highest (0.82) at −1.25 eV. Within 1.5 eV of the Fermi level it is lowest (0.36) at +1.40 eV."]}, "run_times": {"this_property": ["Our DFT code, r²SCAN single point with density of states (10 atoms, 324 k-points, 1,536-point k-mesh for the density of states): 33 s on 16 vCPUs (AMD EPYC)."]}}